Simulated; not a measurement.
{"formula": "Th2Fe2Si2C", "space_group": "C2/m", "property": "magnetic ground state among collinear orders", "method": {"name": "r²SCAN", "program": "dft", "known_error": "On metals of V to Ni other than oxides and halides in our tests, it told rightly whether a magnet has a net moment or is an antiferromagnet in 82 of 96, made strong magnets' net moments 14% too large on average, and gave moments to 13 of 22 that have no magnetic order. Its competing phases and elements may have used any of our builds. Put on one zero, their energies agreed within 0.13 meV per atom in nine of ten, but about one magnetic run in fifty ended in another state."}, "notes": ["The moments are spins alone, and a site's is that within a sphere whose radius is about 0.4 of its atom's shortest bond.", "The values with spin–orbit coupling rest on a further run, with no atom moved and the spins started along c. All the others leave it out.", "Plain r²SCAN's moments in the antiferromagnetic metals that we tested were about right where the measured ones are large, but 1 to 2 μB too high where those are about 2 μB or less. Plain r²SCAN also gives moments, small or large, to many metals that have no magnetic order."], "caution": "Some of these results are doubtful; see the notes after them.", "structure": {"cell": {"a": 11.032, "b": 4.022, "c": 7.077, "beta": 129.65}, "sites": [["Th", "4i", 0.4439, 0, 0.7041], ["Fe", "4i", 0.1948, 0, 0.0835], ["Si", "4i", 0.1711, 0, 0.7236], ["C", "2a", 0, 0, 0]], "relaxed_in": "r²SCAN", "starting_structure": "a calculated one from the Materials Project"}, "values": {"magnetic_order": "antiferromagnetic", "kind_of_order_is_decided_in_this_method": true, "net_moment_μB_per_formula_unit": 0.0, "site_moments_μB": {"Fe": [1.65, -1.65]}, "with_spin_orbit": {"sizes_of_spin_moments_μB": {"Fe": 1.63}}, "without_it_on_the_same_k_points": {"sizes_of_spin_moments_μB": {"Fe": 1.64}}, "list_of_orders": [{"order": "the ground state's order (spins opposed in half of the Fe–Fe pairs at 2.91 Å, all at 3.60 Å and all at 5.46 Å)", "energy_meV_per_magnetic_atom": -53}, {"order": "spins opposed in all of the Fe–Fe pairs at 2.91 Å, all at 3.60 Å and none at 5.46 Å (1.2 μB on Fe)", "energy_meV_per_magnetic_atom": -45}, {"order": "spins opposed in half of the Fe–Fe pairs at 2.91 Å, all at 3.60 Å and none at 5.46 Å", "energy_meV_per_magnetic_atom": -44}, {"order": "spins opposed in all of the Fe–Fe pairs at 2.91 Å, all at 3.60 Å and all at 5.46 Å (1.1 μB on Fe)", "energy_meV_per_magnetic_atom": -21}, {"order": "parallel spins (0.5 μB on Fe)", "energy_meV_per_magnetic_atom": 0}]}, "ground_state": {"method": "r²SCAN", "program": "dft", "energy_above_hull_meV_per_atom": 0}, "notes_on_the_results": {"notes": ["By their coarse meshes of k-points, the list's energies can be several meV off.", "Spins are opposed in half of the Fe–Fe pairs at 2.96 Å and in all at 3.66 Å. The spins form (111) layers 1.2 to 1.5 Å apart, two up and two down.", "This is the lowest state found from 19 collinear starts. The list's distances and energies, per Fe, are from rougher runs with fewer k-points, on the structure relaxed from parallel spins. With the two compared states relaxed and with the full k-points, this state lies 85 meV per Fe below parallel spins. The list leaves out further states, from −2.2 up.", "In its magnetic order, a distortion strains the crystal by up to 0.3% and shifts atoms by up to 0.01 Å, which is averaged out in the structure that is given."]}}